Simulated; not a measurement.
{"series": "Conductors on both sides of 3 atomic planes of Ta-terminated rock-salt TaN(111)", "what_changes": "the conductor, and with it the match of the lattices", "about": "These values are gathered from the members' own records, and the series may have further members that aren't given here. A pair of members is compared in the methods that have both. The methods disagree on it if two put it in opposite orders, each by more than any stated margin, and it's otherwise too close to tell if one is within that margin. Signs are counted likewise. A percentage is null where the mean size is within the margin. Agreement between methods doesn't show that they're right.", "quantities": [{"quantity": "the specific resistance at 300 K, in fΩ m²", "methods_and_checks": ["Landauer transmission at zero bias between perfect leads, by plane-wave DFT, with every method on one structure. The value is 1/G − (1/G₁ + 1/G₂)/2, where G₁ and G₂ are the ballistic conductances of the two leads alone. This method missed its lab check. On sharp joins of 27 pairs of elemental metals, the main method differed from the resistances measured in cold, mostly sputtered multilayers by a factor of 1.8 on average, with 16 too high, and several off by over threefold. A magnet counted by a quarter of the sum of its two spins' resistances. Without the 4 pairs that mix most in those samples the mean factor was 1.6. Where two pairs' measurements differ by over 75%, it ordered them rightly 83% of the time. Through a layer of h-BN it was many orders of magnitude under the one measurement, whose transferred sheet may not have been in clean contact. We found no usable measurement for a conducting liner, a residue or a compound's join."], "members": [{"member": "Cu(111)", "note": "13:9:13 cells of Cu:TaN:Cu, with their closest rows of metal atoms 14° apart and strains of up to 1.5%. Other forms, in r²SCAN: 1.05 (0.02 J/m² higher). These values are for the TaN's ideal Ta face. The lowest form that we found with N moved out from beneath such a face (1 N at the lower face, where each plane has 9 sites) is 0.08 J/m² higher in r²SCAN (2% of that interface's work).", "r²SCAN": 0.995, "PBEsol": 1.0, "LAK": 0.983}, {"member": "Al-terminated CuAl2(110)", "note": "3:7:3 cells of CuAl2:TaN:CuAl2, with their closest rows of metal atoms 17° apart and strains of up to 2.1%. The given form has 9 atoms added to each lead's perfect face. That takes diffusion, so a real interface needn't reach it. The lower CuAl2 is Al-terminated as cut and when bare, but here its first layer is 6 Al + 2 Cu. The upper CuAl2 is Al-terminated as cut and when bare, but here its first layer is 6 Al + 2 Cu. In r²SCAN and PBEsol: a crystal's potential in the slab strays from its bulk's by over 0.15 eV somewhere, so the slab may be too short. Other forms, in r²SCAN: 2.71 (0.02 J/m² higher). These values are for the TaN's ideal Ta face. The lowest form that we found with N moved out from beneath such a face (1 N at the upper face, where each plane has 7 sites) is within 0.01 J/m² of the ideal one in r²SCAN.", "r²SCAN": 2.6, "PBEsol": 2.51, "LAK": 2.63}, {"member": "Al3Sc(111)", "note": "4:13:4 cells of Al3Sc:TaN:Al3Sc, with their closest rows of metal atoms 14° apart and strains of up to 2.1%. Other forms, in r²SCAN: 2.17 (0.01 J/m² higher). These values are for the TaN's ideal Ta face. The lowest form that we found with N moved out from beneath such a face (2 N at the lower face and 1 N at the upper face, where each plane has 13 sites) is 0.19 J/m² lower in r²SCAN (3% of the two interfaces' summed works). Its resistance in fΩ m² is 2.7 in r²SCAN, 2.67 in PBEsol and 2.74 in LAK.", "r²SCAN": 2.43, "PBEsol": 2.36, "LAK": 2.45}, {"member": "Ir(111)", "note": "4:3:4 cells of Ir:TaN:Ir, with their closest rows of metal atoms 30° apart and strains of up to 0.7%. These values are for the TaN's ideal Ta face. The lowest form that we found with N moved out from beneath such a face (1 N at the lower face, where each plane has 3 sites) is 1.28 J/m² higher in r²SCAN (20% of that interface's work). So small a repeat can't show whether a smaller share would gain.", "r²SCAN": 0.921, "PBEsol": 0.897, "LAK": 0.95, "PBEsol+SOC": 0.949}, {"member": "Mo(110)", "note": "6:5:6 cells of Mo:TaN:Mo, with their closest rows of metal atoms 19° apart and strains of up to 0.9%. Other forms, in r²SCAN: 1.58 (0.01 J/m² higher). These values are for the TaN's ideal Ta face. The lowest form that we found with N moved out from beneath such a face (1 N at the lower face, where each plane has 5 sites) is 0.16 J/m² lower in r²SCAN (3% of that interface's work). Its resistance in fΩ m² is 1.63 in r²SCAN, 1.54 in PBEsol and 1.74 in LAK.", "r²SCAN": 1.65, "PBEsol": 1.57, "LAK": 1.73}, {"member": "MoSi2(110)", "note": "3:7:3 cells of MoSi2:TaN:MoSi2, with their closest rows of metal or Si atoms 19° apart and strains of up to 3.3%. In r²SCAN, PBEsol and LAK: a crystal has few channels. These values are for the TaN's ideal Ta face. The lowest form that we found with N moved out from beneath such a face (1 N at the upper face, where each plane has 7 sites) is 0.21 J/m² higher in r²SCAN (4% of that interface's work).", "r²SCAN": 17.6, "PBEsol": 16.0, "LAK": 19.1}, {"member": "NiAl(110)", "note": "8:11:8 cells of NiAl:TaN:NiAl, with their closest rows of metal atoms 8° apart and strains of up to 2.4%. Other forms, in r²SCAN: 1.59 (0.01 J/m² higher). These values are for the TaN's ideal Ta face. The lowest form that we found with N moved out from beneath such a face (1 N at the lower face, where each plane has 11 sites) is 0.01 J/m² higher in r²SCAN (0.3% of that interface's work).", "r²SCAN": 1.64, "PBEsol": 1.6, "LAK": 1.67}, {"member": "Rh(111)", "note": "4:3:4 cells of Rh:TaN:Rh, with their closest rows of metal atoms 30° apart and strains of up to 0.1%. These values are for the TaN's ideal Ta face. The lowest form that we found with N moved out from beneath such a face (1 N at the upper face, where each plane has 3 sites) is 1.07 J/m² higher in r²SCAN (18% of that interface's work). So small a repeat can't show whether a smaller share would gain.", "r²SCAN": 1.01, "PBEsol": 0.998, "LAK": 1.04}, {"member": "Ru(0001)", "note": "4:3:4 cells of Ru:TaN:Ru, with their closest rows of metal atoms 30° apart and strains of up to 0.3%. These values are for the TaN's ideal Ta face. The lowest form that we found with N moved out from beneath such a face (1 N at the lower face, where each plane has 3 sites) is 0.80 J/m² higher in r²SCAN (13% of that interface's work). So small a repeat can't show whether a smaller share would gain.", "r²SCAN": 0.914, "PBEsol": 0.889, "LAK": 0.946}, {"member": "RuAl(110)", "note": "8:12:8 cells of RuAl:TaN:RuAl, with their closest rows of metal atoms 7° apart and strains of up to 3.0%. Other forms, in r²SCAN: 2.38 (0.03 J/m² higher). These values are for the TaN's ideal Ta face. The lowest form that we found with N moved out from beneath such a face (1 N at the lower face, where each plane has 12 sites) is 0.16 J/m² higher in r²SCAN (3% of that interface's work).", "r²SCAN": 2.82, "PBEsol": 2.59, "LAK": 3.04}, {"member": "Si-terminated CoSi2(111)", "note": "9:13:9 cells of CoSi2:TaN:CoSi2, with their closest rows of metal or Si atoms 14° apart and strains of up to 0.4%. Other forms, in r²SCAN: 2.75 (0.02 J/m² higher). These values are for the TaN's ideal Ta face. The lowest form that we found with N moved out from beneath such a face (1 N at the upper face, where each plane has 13 sites) is within 0.01 J/m² of the ideal one in r²SCAN. Single points by RPBE put it lower.", "r²SCAN": 2.77, "PBEsol": 2.55, "LAK": 3.01}, {"member": "W(110)", "note": "6:5:6 cells of W:TaN:W, with their closest rows of metal atoms 19° apart and strains of up to 1.3%. Other forms, in r²SCAN: 2.27 (0.00 J/m² higher). These values are for the TaN's ideal Ta face. The lowest form that we found with N moved out from beneath such a face (1 N at the lower face, where each plane has 5 sites) is 0.09 J/m² lower in r²SCAN (1.6% of that interface's work). Its resistance in fΩ m² is 2.4 in r²SCAN, 2.15 in PBEsol and 2.68 in LAK.", "r²SCAN": 2.53, "PBEsol": 2.24, "LAK": 2.92, "PBEsol+SOC": 2.76}], "agreement": {"margin": 0.02, "all methods": {"on_each_member's_sign": {"agree": 12, "disagree": 0}, "on_each_pair's_order": {"agree": 61, "disagree": 3, "too_close_to_tell": 2}}, "PBEsol against r²SCAN": {"on_each_member's_sign": {"agree": 12, "disagree": 0}, "on_each_pair's_order": {"agree": 62, "disagree": 1, "too_close_to_tell": 3}, "mean_difference": -0.223, "mean_absolute_difference_as_percent_of_the_mean_size": 7.1, "mean_absolute_difference_in_changes_between_members_as_percent_of_their_mean_size": 10.1}, "LAK against r²SCAN": {"on_each_member's_sign": {"agree": 12, "disagree": 0}, "on_each_pair's_order": {"agree": 62, "disagree": 1, "too_close_to_tell": 3}, "mean_difference": 0.216, "mean_absolute_difference_as_percent_of_the_mean_size": 6.9, "mean_absolute_difference_in_changes_between_members_as_percent_of_their_mean_size": 10.0}, "PBEsol+SOC against r²SCAN": {"on_each_member's_sign": {"agree": 2, "disagree": 0}, "on_each_pair's_order": {"agree": 1, "disagree": 0}, "mean_difference": 0.129, "mean_absolute_difference_as_percent_of_the_mean_size": 7.5, "mean_absolute_difference_in_changes_between_members_as_percent_of_their_mean_size": 12.6}}}, {"quantity": "the work of adhesion (the least, where several interfaces were parted), in J/m²", "methods_and_checks": ["Plane-wave DFT, at 0 K, with the other methods as single points. Works of adhesion missed our lab check, on 12 similar pairs, nearly all with Cu. Clean cells at 0 K differed from the measurements, most of which were made hot, by 99% of their size on average (10 too high)."], "members": [{"member": "Cu(111)", "note": "13:9:13 cells of Cu:TaN:Cu, with their closest rows of metal atoms 14° apart and strains of up to 1.5%. These values are for the TaN's ideal Ta face. The lowest form that we found with N moved out from beneath such a face (1 N at the lower face, where each plane has 9 sites) is 0.08 J/m² higher in r²SCAN (2% of that interface's work).", "r²SCAN": 4.01, "PBEsol": 4.2, "RPBE": 3.21}, {"member": "Al-terminated CuAl2(110)", "note": "3:7:3 cells of CuAl2:TaN:CuAl2, with their closest rows of metal atoms 17° apart and strains of up to 2.1%. The given form has 9 atoms added to each lead's perfect face. That takes diffusion, so a real interface needn't reach it. The lower CuAl2 is Al-terminated as cut and when bare, but here its first layer is 6 Al + 2 Cu. The upper CuAl2 is Al-terminated as cut and when bare, but here its first layer is 6 Al + 2 Cu. These values are for the TaN's ideal Ta face. The lowest form that we found with N moved out from beneath such a face (1 N at the upper face, where each plane has 7 sites) is within 0.01 J/m² of the ideal one in r²SCAN.", "r²SCAN": 3.6, "PBEsol": 3.67, "RPBE": 3.01}, {"member": "Al3Sc(111)", "note": "4:13:4 cells of Al3Sc:TaN:Al3Sc, with their closest rows of metal atoms 14° apart and strains of up to 2.1%. These values are for the TaN's ideal Ta face. The lowest form that we found with N moved out from beneath such a face (2 N at the lower face and 1 N at the upper face, where each plane has 13 sites) is 0.19 J/m² lower in r²SCAN (3% of the two interfaces' summed works). Parting that form where it has such N takes 3.14 and 3.35 J/m² in r²SCAN, counted to bare TaN that keeps the moved N, and not to the ideal bare face, which mostly lies higher.", "r²SCAN": 3.53, "PBEsol": 3.65, "RPBE": 3.02}, {"member": "Ir(111)", "note": "4:3:4 cells of Ir:TaN:Ir, with their closest rows of metal atoms 30° apart and strains of up to 0.7%. These values are for the TaN's ideal Ta face. The lowest form that we found with N moved out from beneath such a face (1 N at the lower face, where each plane has 3 sites) is 1.28 J/m² higher in r²SCAN (20% of that interface's work). So small a repeat can't show whether a smaller share would gain.", "r²SCAN": 6.24, "PBEsol": 6.3, "RPBE": 5.37}, {"member": "Mo(110)", "note": "6:5:6 cells of Mo:TaN:Mo, with their closest rows of metal atoms 19° apart and strains of up to 0.9%. These values are for the TaN's ideal Ta face. The lowest form that we found with N moved out from beneath such a face (1 N at the lower face, where each plane has 5 sites) is 0.16 J/m² lower in r²SCAN (3% of that interface's work). Parting that form where it has such N takes 4.74 J/m² in r²SCAN, counted to bare TaN that keeps the moved N, and not to the ideal bare face, which mostly lies higher.", "r²SCAN": 5.18, "PBEsol": 5.36, "RPBE": 4.54}, {"member": "MoSi2(110)", "note": "3:7:3 cells of MoSi2:TaN:MoSi2, with their closest rows of metal or Si atoms 19° apart and strains of up to 3.3%. These values are for the TaN's ideal Ta face. The lowest form that we found with N moved out from beneath such a face (1 N at the upper face, where each plane has 7 sites) is 0.21 J/m² higher in r²SCAN (4% of that interface's work).", "r²SCAN": 4.85, "PBEsol": 5.05, "RPBE": 4.24}, {"member": "NiAl(110)", "note": "8:11:8 cells of NiAl:TaN:NiAl, with their closest rows of metal atoms 8° apart and strains of up to 2.4%. These values are for the TaN's ideal Ta face. The lowest form that we found with N moved out from beneath such a face (1 N at the lower face, where each plane has 11 sites) is 0.01 J/m² higher in r²SCAN (0.3% of that interface's work).", "r²SCAN": 4.03, "PBEsol": 4.14, "RPBE": 3.4}, {"member": "Rh(111)", "note": "4:3:4 cells of Rh:TaN:Rh, with their closest rows of metal atoms 30° apart and strains of up to 0.1%. These values are for the TaN's ideal Ta face. The lowest form that we found with N moved out from beneath such a face (1 N at the upper face, where each plane has 3 sites) is 1.07 J/m² higher in r²SCAN (18% of that interface's work). So small a repeat can't show whether a smaller share would gain.", "r²SCAN": 6.0, "PBEsol": 6.14, "RPBE": 5.16}, {"member": "Ru(0001)", "note": "4:3:4 cells of Ru:TaN:Ru, with their closest rows of metal atoms 30° apart and strains of up to 0.3%. These values are for the TaN's ideal Ta face. The lowest form that we found with N moved out from beneath such a face (1 N at the lower face, where each plane has 3 sites) is 0.80 J/m² higher in r²SCAN (13% of that interface's work). So small a repeat can't show whether a smaller share would gain.", "r²SCAN": 5.99, "PBEsol": 6.11, "RPBE": 5.17}, {"member": "RuAl(110)", "note": "8:12:8 cells of RuAl:TaN:RuAl, with their closest rows of metal atoms 7° apart and strains of up to 3.0%. These values are for the TaN's ideal Ta face. The lowest form that we found with N moved out from beneath such a face (1 N at the lower face, where each plane has 12 sites) is 0.16 J/m² higher in r²SCAN (3% of that interface's work).", "r²SCAN": 5.31, "PBEsol": 5.4, "RPBE": 4.57}, {"member": "Si-terminated CoSi2(111)", "note": "9:13:9 cells of CoSi2:TaN:CoSi2, with their closest rows of metal or Si atoms 14° apart and strains of up to 0.4%. These values are for the TaN's ideal Ta face. The lowest form that we found with N moved out from beneath such a face (1 N at the upper face, where each plane has 13 sites) is within 0.01 J/m² of the ideal one in r²SCAN. Single points by RPBE put it lower.", "r²SCAN": 3.98, "PBEsol": 4.1, "RPBE": 3.35}, {"member": "W(110)", "note": "6:5:6 cells of W:TaN:W, with their closest rows of metal atoms 19° apart and strains of up to 1.3%. These values are for the TaN's ideal Ta face. The lowest form that we found with N moved out from beneath such a face (1 N at the lower face, where each plane has 5 sites) is 0.09 J/m² lower in r²SCAN (1.6% of that interface's work). Parting that form where it has such N takes 5.02 J/m² in r²SCAN, counted to bare TaN that keeps the moved N, and not to the ideal bare face, which mostly lies higher.", "r²SCAN": 5.53, "PBEsol": 5.64, "RPBE": 4.85}], "agreement": {"margin": 0.05, "all methods": {"on_each_member's_sign": {"agree": 12, "disagree": 0}, "on_each_pair's_order": {"agree": 60, "disagree": 2, "too_close_to_tell": 4}}, "PBEsol against r²SCAN": {"on_each_member's_sign": {"agree": 12, "disagree": 0}, "on_each_pair's_order": {"agree": 60, "disagree": 0, "too_close_to_tell": 6}, "mean_difference": 0.126, "mean_absolute_difference_as_percent_of_the_mean_size": 2.6, "mean_absolute_difference_in_changes_between_members_as_percent_of_their_mean_size": 4.4}, "RPBE against r²SCAN": {"on_each_member's_sign": {"agree": 12, "disagree": 0}, "on_each_pair's_order": {"agree": 60, "disagree": 0, "too_close_to_tell": 6}, "mean_difference": -0.697, "mean_absolute_difference_as_percent_of_the_mean_size": 14.4, "mean_absolute_difference_in_changes_between_members_as_percent_of_their_mean_size": 11.5}}}]}